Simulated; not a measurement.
{"formula": "TaP4S4Cl5", "space_group": "P-1", "property": "spin–orbit splittings at the band edges", "method": {"name": "r²SCAN with spin–orbit coupling", "program": "dft", "known_error": "In our tests on 11 semiconductors with no atom heavier than tellurium, r²SCAN's split-off energies were typically 5% under the measured ones (in Carrier and Wei, arXiv:cond-mat/0403409), while its gaps are usually too narrow, and its spin splittings have had only one test against measurement (Sakano et al., arXiv:1205.3005)."}, "notes": ["The bands, and so the gap, were made self-consistent with spin–orbit coupling, with no atom moved.", "The crystal has an inversion, which with time reversal keeps every level twofold, so no band's spins are split."], "caution": "The crystal's structure or ground state is in some doubt; see the notes after the results.", "values": {"r²SCAN_gap_without_the_coupling_eV": 1.88, "r²SCAN_gap_with_the_coupling_eV": 1.81, "valence_top_at": "Γ", "conduction_bottom_at": "Γ", "valence_spin_splitting_meV": 0, "valence_spin_splitting_coefficient_α_eV_Å": 0, "conduction_spin_splitting_meV": 0, "conduction_spin_splitting_coefficient_α_eV_Å": 0}, "structure": {"cell": {"a": 6.524, "b": 9.055, "c": 13.057, "alpha": 77.88, "beta": 87.64, "gamma": 69.07}, "sites": [["Ta", "2i", 0.1294, 0.259, 0.3359], ["P", "2i", 0.0784, 0.0662, 0.8368], ["P", "2i", 0.1242, 0.6087, 0.0688], ["P", "2i", 0.1222, 0.5615, 0.2533], ["P", "2i", 0.3132, 0.8328, 0.171], ["S", "2i", 0.1383, 0.1647, 0.9618], ["S", "2i", 0.1422, 0.2406, 0.7161], ["S", "2i", 0.379, 0.703, 0.0484], ["S", "2i", 0.3792, 0.626, 0.2944], ["Cl", "2i", 0.1306, 0.6176, 0.5532], ["Cl", "2i", 0.1451, 0.6535, 0.7966], ["Cl", "2i", 0.1295, 0.0015, 0.384], ["Cl", "2i", 0.3914, 0.2097, 0.2062], ["Cl", "2i", 0.4056, 0.2403, 0.4493]], "relaxed_in": "r²SCAN+rVV10", "starting_structure": "a calculated one from the Materials Project"}, "ground_state": {"method": "r²SCAN+rVV10", "program": "dft", "energy_above_hull_meV_per_atom": 7, "magnetic_order": "none"}, "notes_on_the_results": {"notes": ["Without the coupling, neither edge is a threefold level that lies clear of the other bands, so no split-off energy is given.", "The remaining notes are on the crystal's structure and ground state.", "In our tests on crystals of molecules, so narrow a gap in r²SCAN+rVV10 was typically 25 to 40% narrower than HSE06's."]}, "run_times": {"this_property": ["r²SCAN single point, 2 runs (28 atoms): 6 s (18 k-points) and 21 s (64 k-points) on 16 vCPUs (AMD EPYC).", "r²SCAN single point with band energies, 2 runs (28 atoms, 18 k-points): 15 s (bands at 30 k-points) and 27 s (bands at 70 k-points) on 16 vCPUs (AMD EPYC).", "r²SCAN+SOC single point with band energies (28 atoms, 18 k-points, with a search for the band edges over many further k-points): 28 s on 16 vCPUs (AMD EPYC).", "Together these used 26 vCPU-minutes."]}}